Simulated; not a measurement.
{"formula": "ZnNiCrO(PO4)2", "space_group": "Pnma", "property": "band gap", "method": {"name": "HSE06, without phonons or spin–orbit coupling", "program": "dft", "known_error": "In our tests on 44 magnetic insulators of 3d metals, HSE06 missed the measured gap, mostly an edge of absorption, by 0.7 eV on average, and was usually too wide."}, "notes": ["The remaining notes are on the crystal's structure and ground state.", "r²SCAN+U can choose the wrong magnetic order, or give one to a crystal that really has none."], "values": {"band_gap_eV": 2.46, "gap_type": "direct", "valence_top_at": "Γ", "conduction_bottom_at": "Γ", "least_direct_gap_eV": 2.46, "sizes_of_the_largest_moments_within_atomic_spheres_μB": {"Ni": 1.73, "Cr": 1.67, "O": 0.23}}, "structure": {"cell": {"a": 13.885, "b": 6.168, "c": 7.355}, "sites": [["Zn", "4c", 0.222, 0.25, 0.0677], ["Ni", "4a", 0, 0, 0], ["Cr", "4c", 0.1158, 0.25, 0.6456], ["P", "4c", 0.3031, 0.25, 0.6175], ["P", "4c", 0.4322, 0.25, 0.1485], ["O", "4c", 0.0135, 0.25, 0.4882], ["O", "4c", 0.0531, 0.25, 0.8478], ["O", "4c", 0.2258, 0.25, 0.4681], ["O", "4c", 0.2388, 0.25, 0.7936], ["O", "4c", 0.4757, 0.25, 0.3377], ["O", "8d", 0.1378, 0.5602, 0.6233], ["O", "8d", 0.1391, 0.536, 0.1111]], "relaxed_in": "r²SCAN+U (U = 2.4 eV on Ni and 1 eV on Cr)", "starting_structure": "a calculated one from the Materials Project"}, "ground_state": {"method": "r²SCAN+U", "program": "dft", "energy_above_hull_meV_per_atom": 53, "band_gap_eV": 0.91, "magnetic_order": "ferrimagnetic"}, "notes_on_the_results": {"notes": ["Both edges belong to the spin of the negative moments."]}, "run_times": {"this_property": ["HSE06 single point with band energies (56 atoms, 18 k-points, bands at 6 k-points, spin-polarised): 3.4 min on 32 vCPUs (Intel Xeon)."]}}